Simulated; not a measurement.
{"formula": "ZnInGaO4", "space_group": "R3m", "property": "a dopant's or impurity's charge states, levels and formation energy", "of": {"defect": "Nb on Ga's site"}, "series": ["Guests on Ga's site in ZnInGaO4 (R3m)", "Nb on Ga's site in different crystals"], "results": {"r²SCAN": {"method": {"name": "r²SCAN supercell at one k-point, searched from several starting structures in PBEsol, corrected for its size, and set against HSE06's band edges, with the energies of the states that are stable or nearly so from a larger supercell of 175 atoms", "program": "VASP 6.6.1 for the supercells and the alignment of the band edges, and our DFT code for the host's permittivities, gap in HSE06 and competing phases, with our own scripts for the search, the relaxations and the size correction", "known_error": "As it's run here, against 33 measured levels of 4d and 5d metals on a site (21 in Si or Ge), this method was 0.18 eV off on average, or 14% of the gap (35% at worst), and mostly too high, where guessing mid-gap is 26% off. Any that it didn't find in the gap (5) count as at its edge. That passed our mark. The tests of the method as it's run here weren't blind: the calculation, and our rules for which values count, were refined after results on those cases had been seen, though nothing was fitted to them. Formation energies were checked only for 8 interstitial 3d metals in Si, and were 0.43 eV (16%) from measured ones on average, and mostly too low.", "formation_energies": "They are VASP's, all lowered by 0.04 eV, which is our DFT code's difference from it on single points at a charge of +2, each with its own elements. That is because VASP's PAW files here are lighter."}, "values": {"host_band_gap_in_HSE06_eV": 3.03, "stable_charges": [2, 1, 0], "further_charges_may_be_stable": true, "transition_levels": [{"charges": "+2/+1", "rests_on": "the carrier's orbital in the distorted cell without it, which avoids self-interaction", "above_valence_band_eV": 2.81, "below_conduction_band_eV": 0.22, "kind": "electron localised at the defect"}, {"charges": "+1/0", "above_valence_band_eV": null, "below_conduction_band_eV": null}], "formation_energy_with_fermi_level_at_valence_band_top_eV": {"+2": -4.34, "+1": -1.53, "0": null}, "formation_energy_with_fermi_level_in_mid_gap_eV": -1.31, "growth_for_these_energies": {"favours_the_defect": "most", "chemical_potentials_from_elements_at_0_K_eV": {"Nb": -2.75, "Ga": -0.8}, "in_equilibrium_with": ["the phases into which the crystal would decompose, in its place", "solid InO from Alexandria", "solid ZnO from the Materials Project", "solid In₂O₃ from the Materials Project", "solid ZnGa₂O₄ from the Materials Project", "solid InNbO₄ from the Materials Project"]}, "unpaired_electrons": {"+2": 0, "+1": 1}, "capture_of_a_carrier": {"charge_before": 1, "captures": "hole", "zero_phonon_line_eV": 2.81, "relaxation_energy_eV": 0.86, "mean_phonon_energy_meV": 78, "huang_rhys_factor": 11.1, "classical_barrier_to_nonradiative_capture_eV": 1.1, "emission_peak_if_radiative_eV": 1.95, "emission_width_at_300_K_eV": 0.64}}, "bader_charges": {"method": "Bader's partition of r²SCAN's density in our DFT code, on VASP's structures and spins, in units of e. They are usually much smaller than formal charges.", "by_the_cell's_charge": {"+2": {"guest": 2.81, "atom_that_it_replaces": 1.99, "nearest_neighbours": [{"element": "O", "count": 5, "mean_charge": -1.26, "in_the_perfect_crystal": -1.33}]}}}, "second_code": {"method": "Our DFT code repeated the stable states in r²SCAN as single points on VASP's structures and spins, with its own PAW files and its own energies of the elements. It then searched each for a lower electronic state, with the spin free and the atoms held. The structures, the band edges, any change in a larger supercell and any hydrogen-like estimate are taken from the first calculation, so those aren't checked. For a localised carrier only the closed shell at its structure was repeated, since its energy is taken from that.", "levels_above_valence_band": {"(+2/+1)": {"VASP_eV": 2.81, "dft_eV": 2.82, "difference_as_percent_of_the_gap": 0.4}}, "formation_energy_from_the_elements_in_mid_gap": {"VASP_eV": -3.23, "dft_eV": -3.26, "difference_as_percent": -1.1}, "search_by_charge": {"+2": "It found no state more than 0.05 eV lower."}}}, "HSE06": {"method": {"name": "HSE06 supercell at one k-point, with the atoms relaxed from where r²SCAN left them after a search in PBEsol, and corrected for its size, with r²SCAN's changes of energy in a larger supercell of 175 atoms", "program": "Our DFT code, after the semilocal runs in VASP 6.6.1, with our own scripts for the search, the relaxations and the size correction", "known_error": "As it's run here, against 33 measured levels of 4d and 5d metals on a site (21 in Si or Ge), this method was 0.12 eV off on average, or 10% of the gap (32% at worst), and mostly too high, where guessing mid-gap is 26% off. Any that it didn't find in the gap (6) count as at its edge. That passed our mark. The tests of the method as it's run here weren't blind: the calculation, and our rules for which values count, were refined after results on those cases had been seen, though nothing was fitted to them."}, "values": {"host_band_gap_eV": 3.06, "stable_charges": [2, 1, 0], "further_charges_may_be_stable": true, "transition_levels": [{"charges": "+2/+1", "rests_on": "a hydrogen-like model with r²SCAN's band mass", "above_valence_band_eV": 2.95, "below_conduction_band_eV": 0.11, "kind": "shallow donor"}, {"charges": "+1/0", "rests_on": "a hydrogen-like model with r²SCAN's band mass", "above_valence_band_eV": 3.03, "below_conduction_band_eV": 0.03, "kind": "shallow donor"}]}}, "DD-RSH-CAM": {"method": {"name": "DD-RSH-CAM supercell at one k-point, with the atoms relaxed from where r²SCAN left them after a search in PBEsol, and corrected for its size, with r²SCAN's changes of energy in a larger supercell of 175 atoms", "program": "Our DFT code, after the semilocal runs in VASP 6.6.1, with our own scripts for the search, the relaxations and the size correction", "known_error": "As it's run here, against 31 measured levels of 4d and 5d metals on a site (21 in Si or Ge), this method was 0.17 eV off on average, or 13% of the gap (32% at worst), and mostly too high, where guessing mid-gap is 25% off. Any that it didn't find in the gap (6) count as at its edge. That passed our mark. It gave no value for 2 more. The tests of the method as it's run here weren't blind: the calculation, and our rules for which values count, were refined after results on those cases had been seen, though nothing was fitted to them."}, "values": {"host_band_gap_eV": 4.49, "stable_charges": [2, 1, 0], "further_charges_may_be_stable": true, "transition_levels": [{"charges": "+2/+1", "above_valence_band_eV": 4.15, "below_conduction_band_eV": 0.33}, {"charges": "+1/0", "above_valence_band_eV": null, "below_conduction_band_eV": null}], "capture_of_a_carrier": {"charge_before": 1, "captures": "hole", "zero_phonon_line_eV": 4.15, "relaxation_energy_eV": 1.16, "mean_phonon_energy_meV": 82, "huang_rhys_factor": 14.1, "classical_barrier_to_nonradiative_capture_eV": 1.92, "emission_peak_if_radiative_eV": 2.99, "emission_width_at_300_K_eV": 0.76}}}}, "agreement": "The functionals r²SCAN, HSE06 and DD-RSH-CAM agree that this defect can turn positive (a donor level), and that it is stable at a charge of +2, +1 and 0. A level counts here however deep it is, and needn't dope the crystal. Further charges may be stable in each. The one level that can be compared is (+2/+1): r²SCAN, HSE06 and DD-RSH-CAM put it 93%, 96% and 92% of the way up their gaps, and differ by 4% of the gap. In HSE06 it is taken as shallow, with a hydrogen-like model's depth. Levels that aren't settled in r²SCAN and DD-RSH-CAM are left out of this comparison, and may differ more. These results aren't independent: the hybrids start from r²SCAN's structures and spins, or from each other's, and try no other charge, and r²SCAN takes HSE06's band edges.", "formation_energy_from_the_elements_in_mid_gap": {"about": "The guest comes from its element at 0 K, and any atom that it replaces returns to its own, so no compound limits their chemical potentials. The Fermi level is in the middle of HSE06's gap, and each method has its own lowest charge there. The elements have r²SCAN's structures and magnetic orders in each method, but for weak moments and moves worth under 0.05 eV, and any change that r²SCAN found in a larger supercell is added in each. Unless it's noted otherwise, the r²SCAN and rev-vdW-DF2 values are VASP's, shifted by our DFT code's difference from it on single points in r²SCAN. The HSE06 value comes from the same code and supercells as its levels, with no dispersion forces. The rev-vdW-DF2 value comes from single points in VASP on r²SCAN's structures and spins, at each charge within 0.5 eV of the lowest in r²SCAN. HSE06's and rev-vdW-DF2's formation energies haven't been checked against measurements. HSE06's value rests on elemental Nb, and a hybrid is poorly suited to a metal with partly filled d bands.", "r²SCAN": {"program": "VASP, shifted towards our DFT code", "charge": 2, "energy_eV": -3.26}, "HSE06": {"program": "our DFT code", "charge": 2, "energy_eV": -3.27, "by_charge_with_fermi_level_at_valence_band_top_eV": {"+2": -6.33}}, "rev-vdW-DF2": {"program": "VASP, shifted towards our DFT code", "charge": 2, "energy_eV": -3.13}, "agreement": {"on_the_sign": "they agree", "spread_eV": 0.14, "spread_as_percent_of_the_mean_size": 4}}, "explaining_quantities": {"about": "These are for the first supercell, and the charges that came out stable, except those whose energy is only an estimate. Each functional relaxes from the last one's structure, and stops once it's predicted to gain under 8 meV more (16 in r²SCAN, after its first step), so distances may be a few hundredths of an Å off its own minimum, or still the last one's. One k-point can split bonds that should be equal, by as much as 6% for a soft centre in a narrow gap, and so a splitting of that size doesn't show a real distortion. A guest's move off its site may be false too. Orbitals are Kohn–Sham ones at the supercell's one k-point, which misses the band edges, and count from that functional's own valence-band top with no correction for the cell's charge, so they aren't transition levels. The nearest atoms needn't all be bonded.", "host_band_edges_on_r²SCAN's_structure_with_the_mean_potentials_aligned": {"r²SCAN": {"valence_band_top_eV": 0.0, "conduction_band_bottom_eV": 1.76}, "HSE06": {"valence_band_top_eV": -0.96, "conduction_band_bottom_eV": 2.07}}, "host_static_permittivity_in_r²SCAN_principal_values": [9.4, 9.4, 13.0], "r²SCAN": {"moments_and_shares": "within VASP's atomic spheres", "nearest_atoms_of_the_replaced_atom_Å": {"O": [1.91, 1.91, 1.91, 1.95, 1.97]}, "by_charge": {"+2": {"nearest_atoms_Å": {"O": [1.89, 1.89, 1.89, 1.98, 2.0]}, "guest_off_its_site_Å": 0.0, "largest_move_of_a_host_atom_Å": 0.13, "the_cell's_moment_μB": 0, "highest_filled_orbital": {"eV": -0.27, "percent_on_the_guest": 0}, "lowest_empty_orbital": {"eV": 2.66, "percent_on_the_guest": 3}}, "+1": {"nearest_atoms_Å": {"O": [1.88, 1.97, 1.97, 2.05, 2.06]}, "guest_off_its_site_Å": 0.1, "largest_move_of_a_host_atom_Å": 0.1, "percent_of_the_trapped_carrier_on_the_guest": 77}}}, "HSE06": {"moments_and_shares": "Hirshfeld's and Voronoi's, in our DFT code", "nearest_atoms_of_the_replaced_atom_Å": {"O": [1.91, 1.91, 1.91, 1.95, 1.97]}, "by_charge": {"+2": {"nearest_atoms_Å": {"O": [1.88, 1.88, 1.88, 1.96, 1.98]}, "guest_off_its_site_Å": 0.01, "largest_move_of_a_host_atom_Å": 0.12, "the_cell's_moment_μB": 0, "highest_filled_orbital": {"eV": -0.25, "percent_on_the_guest": 0}, "lowest_empty_orbital": {"eV": 3.98, "percent_on_the_guest": 2}}}}, "DD-RSH-CAM": {"moments_and_shares": "Hirshfeld's and Voronoi's, in our DFT code", "nearest_atoms_of_the_replaced_atom_Å": {"O": [1.91, 1.91, 1.91, 1.95, 1.96]}, "by_charge": {"+2": {"nearest_atoms_Å": {"O": [1.87, 1.87, 1.87, 1.95, 1.96]}, "guest_off_its_site_Å": 0.0, "largest_move_of_a_host_atom_Å": 0.12, "the_cell's_moment_μB": 0, "highest_filled_orbital": {"eV": -0.18, "percent_on_the_guest": 0}, "lowest_empty_orbital": {"eV": 5.44, "percent_on_the_guest": 2}}, "+1": {"nearest_atoms_Å": {"O": [1.87, 1.96, 1.96, 2.04, 2.06]}, "guest_off_its_site_Å": 0.09, "largest_move_of_a_host_atom_Å": 0.1, "the_cell's_moment_μB": 1, "moment_on_the_guest_μB": 0.79, "highest_filled_orbital": {"eV": 3.14, "percent_on_the_guest": 64}, "lowest_empty_orbital": {"eV": 5.52, "percent_on_the_guest": 2}}}}}, "structure": {"host": {"relaxed_in": "r²SCAN", "relaxed_by": "our DFT code", "cell": {"a": 3.311, "c": 25.765}, "sites": [["Zn", "3a", 0, 0, 0], ["In", "3a", 0, 0, 0.2157], ["Ga", "3a", 0, 0, 0.4317], ["O", "3a", 0, 0, 0.0977], ["O", "3a", 0, 0, 0.3553], ["O", "3a", 0, 0, 0.5074], ["O", "3a", 0, 0, 0.9235]], "starting_structure": "a calculated one from the Materials Project"}, "defect_in_r²SCAN": {"supercell_vectors_Å": [[-4.966, -8.601, 0.0], [4.966, -8.601, 0.0], [-1.655, -4.779, 8.588]], "the_16_nearest_atoms_from_the_guest_by_charge_Å": {"+2": [["O", -1.64, 0.94, -0.01], ["O", 1.64, 0.94, 0.0], ["O", 0.01, -1.89, 0.0], ["O", -0.01, 0.0, 1.98], ["O", 0.0, 0.0, -2.0], ["Zn", 1.71, 0.97, -2.61], ["Zn", 0.02, -1.97, -2.6], ["Zn", -1.72, 0.99, -2.64], ["Ga", 1.66, 2.92, 0.0], ["Ga", -1.66, 2.92, 0.01], ["Ga", -3.36, -0.02, 0.01], ["Ga", -1.7, -2.9, 0.0], ["Ga", 1.71, -2.91, 0.02], ["Ga", 3.37, -0.03, 0.02], ["In", 1.68, 0.97, 3.1], ["In", 0.0, -1.94, 3.1]], "+1": [["O", -1.63, 0.94, 0.01], ["O", 0.09, -1.96, 0.0], ["O", 1.75, 0.91, 0.0], ["O", 0.09, -0.05, 2.05], ["O", 0.07, -0.04, -2.06], ["Zn", -1.62, 0.94, -2.61], ["Zn", 1.76, 0.92, -2.57], ["Zn", 0.08, -1.99, -2.57], ["Ga", -3.3, -0.06, 0.02], ["Ga", -1.59, 2.9, 0.02], ["Ga", -1.59, -2.94, 0.01], ["Ga", 1.75, 2.85, 0.01], ["Ga", 1.76, -2.93, 0.01], ["Ga", 3.41, -0.06, 0.01], ["In", -1.59, 0.92, 3.13], ["In", 0.08, -1.97, 3.09]]}}}, "notes": {"on all the methods": ["Charges from +2 to 0 were calculated, in a supercell of 63 atoms whose images lie 9.9 Å apart. There, at one mean-value k-point, away from Γ, VASP relaxed 15 defect structures with PBEsol, and then, with r²SCAN, the best at each charge that the defect held. A relaxation stops, often at its first step in the second functional, once it is predicted to gain under 4 meV more in the first or 8 meV in the second (16 after its first step), and that gain is counted. One that runs out of steps may have up to 50 meV left. The size correction (after Kumagai and Oba) uses a static permittivity of 9.4 to 13.0 by axis. Of the structures in PBEsol, 4 began from random distortions, at a charge of +2. Where PBEsol left other forms near the best there, the lowest few were relaxed in r²SCAN too. That stage found no clearly lower state that is counted.", "Only the nearest neighbours are listed, so longer bonds may be left out.", "Every value leaves out spin–orbit coupling, which in r²SCAN narrows the host's gap by 0.02 eV (1%).", "The host was relaxed with its symmetry kept. On a coarser k-mesh that both codes took, VASP's gap with the supercell's PAW files differs from our DFT code's in HSE06 by −0.051 eV (−1.7%), and in DD-RSH-CAM by −0.065 eV (−1.5%). The conduction-band bottom is set by our DFT code's gap, so depths below it from VASP's cells would change by as much against VASP's own.", "DD-RSH-CAM's share of exact exchange comes from the electronic permittivity in r²SCAN, and wasn't made self-consistent. Fitted to the screening in the random-phase approximation on r²SCAN's bands, its inverse range is 1.45 Å⁻¹.", "The search can still miss a lower structure. In 91 settled defects of a random sample, twelve further random starting structures at each charge that they held lowered the least energy at some Fermi level by over 0.1 eV in 11, in r²SCAN's first supercell. The median of those falls was 0.4 eV (17% of the gap), and the largest 1.9 eV. Counting unstable charges too, 27 of 424 states fell by over 0.1 eV. This record's values include no such further random structures.", "To scale any error here, 0.1 eV is 3.3% of this crystal's gap in HSE06. The tests and other runs of ours that the methods' notes cite mostly used earlier builds of the programs."], "on r²SCAN": ["Aligned by the mean electrostatic potential, HSE06's valence-band top lies 0.96 eV below r²SCAN's, and its conduction-band bottom 0.32 eV above r²SCAN's, whose gap is 1.76 eV with the supercell's settings. Unless it is said below, a deep level stays put while those edges move, so its depth changes by that edge's shift.", "With r²SCAN, VASP also relaxed the states that are stable or nearly so in a larger supercell, of 175 atoms whose images lie 12.8 Å apart, and corrected them likewise. That changed their energies by +0.01 eV at +2 and 0.00 eV at +1 with the electron trapped. The results include those changes, while the structures and the relaxation that follows a capture are the first cell's. Any other charge takes the change of the nearest one that was repeated without a trapped carrier. Counting from the valence-band top, the first cell alone gave (+2/+1) at 2.82 eV; (+1/0) not settled.", "At the level (+2/+1) the electron is localised on a single Nb (one with 5 O neighbours). Its energy is taken from the orbital that it fills, in the distorted cell with that orbital empty, since r²SCAN would spread it out, and moves with the conduction-band bottom from r²SCAN to HSE06. The level (+1/0) isn't given: a further electron may well be held like the one before it, but this method can't show how deeply. It isn't known whether the defect can turn negative.", "At a charge of +2, it has 5 O at 1.89 to 2.00 Å, where Ga had 5 O at 1.91 to 1.97 Å. At a charge of +1 the defect has the localised electron. 77% of its orbital is on one Nb. The Nb's 5 bonds to O, of 1.89 to 2.00 Å, change by between −0.01 and +0.08 Å.", "These energies put the crystal 22 meV per atom above its competing phases of other formulas, which is within the functional's error, so it is taken as level with them, which narrows the chemical potentials' range or fixes them.", "At a charge of +1 the defect can capture a hole from the valence-band top, which frees 2.81 eV. The atoms then move, by 1.5 amu^½ Å in mass-weighted distance, and give 0.86 eV to phonons, so the emission peaks at 1.95 eV. Of that relaxation, 0.34 eV is the correction for the cell's size, mostly for the ions' polarisation beyond it. The motion and its forces are only those within the cell. By the forces that set off that motion, the phonons' mean energy is 78 meV, and so the Huang–Rhys factor is 11. That makes the band 0.61 eV wide at half its height in the cold, and 0.64 eV at 300 K. The two states' parabolas cross 1.1 eV up, which is the classical barrier to capture without light. Any error in HSE06's gap passes into these energies. Stiff modes rule the phonons' mean energy, so the Huang–Rhys factor is a lower bound. This isn't the light of a transition within Nb's own d or f shells, which wasn't calculated. The hole is taken from its band's edge, though by this method it first traps itself in this crystal, by perhaps 0.25 eV, which would lower the zero-phonon line by as much. In our tests of an earlier version of this method in GaN, emission peaks were 0.15 to 0.9 eV too low, or 4 to 26% of its gap.", "Where Nb has a partly filled d or f shell, its levels are less sure, since r²SCAN misplaces such a shell.", "These numbers aren't settled, and are only for information. With the Fermi level at the valence-band top, the formation energy came out at 1.47 eV or less at a charge of 0. A bound isn't a run's energy, but that of the next charge with a weakly bound carrier added.", "O₂ is taken as no richer than at 1000 K and 1 bar, and all else is at 0 K. With the Fermi level less than 2.17 eV above the valence-band top its energy is below zero, so it would form until it had pushed the Fermi level back.", "HSE06 often makes so wide a gap too narrow, by a few tenths of an eV or, in the widest, by over 2 eV, so levels may lie further from one edge or both than is given, and one just inside the true gap may be missed. The edges' error also passes into the formation energies of charged states, and of those with a shallow or localised carrier.", "The chemical potentials rest on energies at 0 K in r²SCAN, by our DFT code, of the elements, the host and any competing phases, each relaxed within its symmetry and searched for lower magnetic states in small cells. Those phases were picked from lists of known and predicted crystals by earlier calculations and learned potentials' estimates, so one may have been missed. Unmeasured cells that seem to be only the host with a little of the guest weren't counted.", "The potentials depend on a compound of which our lists have no measured structure. If it isn't really so stable, the defect would usually cost less."], "on HSE06": ["Our DFT code then relaxed the perfect cell and two of the defect's structures in HSE06, on the same lattice. The perfect cell's atoms moved by up to 0.01 Å, which gained 0.02 eV, and the defect's structures were given the same moves beforehand. The valence-band top and the gap of 3.06 eV are HSE06's by our DFT code for the crystal's own cell, whose atoms were relaxed likewise, but on a k-mesh and with its symmetry kept. That widened the gap by 0.03 eV.", "At each structure's end our DFT code searched for a lower electronic state, with the net spin free. The atoms were held in that search, so it can miss a state that is lower only once they have moved. For the states that count it found none more than 0.03 eV lower.", "With r²SCAN, VASP also relaxed the states that are stable or nearly so in a larger supercell, of 175 atoms whose images lie 12.8 Å apart, and corrected them likewise. That changed their energies by +0.01 eV at +2 and 0.00 eV at +1. HSE06 wasn't run in that cell, and its energies at those charges are given the same changes. Any other charge takes the change of the nearest one that was repeated without a trapped carrier. Where its own electron is spread and not trapped, that state takes the change of the one without it.", "As the Fermi level rises through the gap, the defect's charge goes from +2 to +1, then 0. (+2/+1) is shallow: no deeper state of its electron was found, and a hydrogen-like model with a calculated band mass of 0.23 free-electron masses binds it by roughly 0.11 eV. (+1/0) is shallow: no deeper state of its electron was found, and a hydrogen-like model with a calculated band mass of 0.23 free-electron masses binds it by roughly 0.029 eV. No negative state was found to be stable in the gap.", "Counting from the valence-band top, the study from r²SCAN's energies, in HSE06's gap of 3.03 eV on r²SCAN's structure, has (+2/+1) at 2.81 eV; (+1/0) not settled. That study's energy at a charge of +1 isn't plain r²SCAN's, whose self-interaction tends to spread a carrier. The trapped electron's energy is taken from its orbital, as calculated in the same structure without that carrier.", "At a charge of +2, it has 5 O at 1.88 to 1.98 Å, where Ga had 5 O at 1.91 to 1.97 Å.", "The defect's own relaxation in HSE06 gained 0.03 eV at +2 and 0.01 eV at +1.", "Where Nb has a partly filled d or f shell, its levels are less sure, since its starting structures and spins come from semilocal functionals, and a hybrid too can misplace such a shell. No run was made at a negative charge, since the search stops where PBEsol shows no level of the defect's own for more electrons, so such a state isn't ruled out.", "A shallow level's depth isn't the hybrid's own, since the model takes the mass and permittivity that the study in r²SCAN used. HSE06 often makes so wide a gap too narrow, by a few tenths of an eV or, in the widest, by over 2 eV, so levels may lie further from one edge or both than is given, and one just inside the true gap may be missed."], "on DD-RSH-CAM": ["Our DFT code then relaxed the perfect cell and two of the defect's structures in DD-RSH-CAM, on the same lattice. The perfect cell's atoms moved by up to 0.02 Å, which gained 0.06 eV, and the defect's structures were given the same moves beforehand. The valence-band top and the gap of 4.49 eV are DD-RSH-CAM's by our DFT code for the crystal's own cell, whose atoms were relaxed likewise, but on a k-mesh and with its symmetry kept. That widened the gap by 0.06 eV. DD-RSH-CAM's share of exact exchange falls from 100% at short range to 24% at long range, which is the inverse of the crystal's electronic permittivity, and is half way between at 0.3 Å.", "At each structure's end our DFT code searched for a lower electronic state, with the net spin free. The atoms were held in that search, so it can miss a state that is lower only once they have moved. For the states that count it found none more than 0.03 eV lower.", "With r²SCAN, VASP also relaxed the states that are stable or nearly so in a larger supercell, of 175 atoms whose images lie 12.8 Å apart, and corrected them likewise. That changed their energies by +0.01 eV at +2 and 0.00 eV at +1. DD-RSH-CAM wasn't run in that cell, and its energies at those charges are given the same changes. Any other charge takes the change of the nearest one that was repeated without a trapped carrier. Where its own electron is spread and not trapped, that state takes the change of the one without it.", "As the Fermi level rises through the gap, the defect's charge goes from +2 to +1, then 0. (+2/+1) lies 4.15 eV above the valence-band top and 0.33 eV below the conduction-band bottom. (+1/0) isn't settled: at a charge of 0, a further electron may well be held like the one before it, but this method can't show by how much. It isn't known whether the defect can turn negative.", "Counting from the valence-band top, the study from r²SCAN's energies, in HSE06's gap of 3.0 eV, has (+2/+1) at 2.81 eV; (+1/0) not settled. That puts (+2/+1) 0.22 eV below HSE06's conduction-band bottom. That study's energy at a charge of +1 isn't plain r²SCAN's, whose self-interaction tends to spread a carrier. The trapped electron's energy is taken from its orbital, as calculated in the same structure without that carrier.", "At a charge of +2, it has 5 O at 1.87 to 1.96 Å, where Ga had 5 O at 1.91 to 1.96 Å. At a charge of +1, with one unpaired electron and 78% of the atoms' spin on one Nb, it has 5 O at 1.87 to 2.06 Å, where Ga had 5 O at 1.91 to 1.96 Å.", "The defect's own relaxation in DD-RSH-CAM gained 0.05 eV at +2 and 0.01 eV at +1.", "At a charge of +1 the defect can capture a hole from the valence-band top, which frees 4.15 eV. The atoms then move, by 1.5 amu^½ Å in mass-weighted distance, and give 1.16 eV to phonons, so the emission peaks at 2.99 eV. Of that relaxation, 0.38 eV is the correction for the cell's size, mostly for the ions' polarisation beyond it. The motion and its forces are only those within the cell. By the forces that set off that motion, the phonons' mean energy is 82 meV, and so the Huang–Rhys factor is 14. That makes the band 0.73 eV wide at half its height in the cold, and 0.76 eV at 300 K. The two states' parabolas cross 1.9 eV up, which is the classical barrier to capture without light. Any error in DD-RSH-CAM's gap passes into these energies. Stiff modes rule the phonons' mean energy, so the Huang–Rhys factor is a lower bound. This isn't the light of a transition within Nb's own d or f shells, which wasn't calculated. This hybrid's light, as it's calculated here, wasn't checked against measurement.", "Where Nb has a partly filled d or f shell, its levels are less sure, since its starting structures and spins come from semilocal functionals, and a hybrid too can misplace such a shell.", "In our tests on oxides of Zn, Cd or main-group metals, DD-RSH-CAM's gap was usually wider than the measured one, in nine of them by 0.7 eV on average. So this gap may be too wide, and levels may lie nearer one edge or both than is given."]}, "run_times": ["HSE06 single point, with a search for lower states, in our DFT code (63 atoms): 171 s on 8 vCPUs (AMD EPYC).", "HSE06 relaxation, with a search for lower states, in our DFT code (63 atoms): 124 s on 8 vCPUs (AMD EPYC).", "HSE06 band edges of the host in our DFT code (7 atoms): 11 s on 16 vCPUs (AMD EPYC).", "HSE06 relaxation of the host's own cell in our DFT code (7 atoms): 36 s on 8 vCPUs (AMD EPYC).", "HSE06 band edges of the host in our DFT code (7 atoms): 19 s on 8 vCPUs (AMD EPYC).", "HSE06 relaxation, with a search for lower states, in our DFT code, 2 runs (63 atoms): 16 to 22 s each on one H200.", "DD-RSH-CAM single point, with a search for lower states, in our DFT code (63 atoms): 296 s on 8 vCPUs (AMD EPYC).", "DD-RSH-CAM relaxation, with a search for lower states, in our DFT code (63 atoms): 214 s on 8 vCPUs (AMD EPYC).", "DD-RSH-CAM band edges of the host in our DFT code (7 atoms): 19 s on 16 vCPUs (AMD EPYC).", "DD-RSH-CAM relaxation of the host's own cell in our DFT code (7 atoms): 60 s on 8 vCPUs (AMD EPYC).", "DD-RSH-CAM band edges of the host in our DFT code (7 atoms): 63 s on 8 vCPUs (Intel Xeon).", "DD-RSH-CAM relaxation, with a search for lower states, in our DFT code, 2 runs (63 atoms): 29 to 52 s each on one H200.", "DD-RSH-CAM single point, with a search for lower states, in our DFT code (63 atoms): 15 s on one H200.", "HSE06 single point of a reference in our DFT code, 2 runs (1 to 4 atoms): 20 to 37 s each on 8 vCPUs (AMD EPYC).", "r²SCAN single point, with a search for lower states, in our DFT code, 3 runs (63 atoms): 30 to 48 s each on 8 vCPUs (AMD EPYC, Intel Xeon).", "r²SCAN single point of a reference in our DFT code, 2 runs (1 to 4 atoms): 4 to 5 s each on 8 vCPUs (AMD EPYC)."]}